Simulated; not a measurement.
{"formula": "Ba2TiSnO6", "space_group": "Fm-3m", "property": "point defect", "of": {"defect": "Fe on Sn's site"}, "method": {"name": "HSE06 supercell at one k-point, with the atoms held where r²SCAN left them after a search in PBEsol, and corrected for its size", "program": "VASP 6.6.1, with our DFT code for the band gap and the permittivities, and pydefect 0.10.1 for the correction", "known_error": "Twelve levels of V to Ni in five semiconductors, none an oxide or halide, lay 0.2 eV too near the valence band on average and up to 0.75."}, "notes": ["Where Fe has a partly filled d or f shell, its levels are less sure, since its structures and spins come from semilocal functionals, and a hybrid too can misplace such a shell.", "Only the nearest neighbours are listed, so longer bonds may be left out.", "The remaining notes are on the crystal's structure and ground state.", "In a wide-gap oxide of Ti, V, Nb, Ta, Mo or W, the gap in r²SCAN is typically 0 to 15% below the measured edge of absorption, by our tests."], "caution": "Some of these results are doubtful; see the notes after them.", "values": {"host_band_gap_eV": 4.48, "stable_charges": [3, 2, 1, 0, -1, -2], "further_charges_may_be_stable": true, "transition_levels": [{"charges": "+3/+2", "above_valence_band_eV": 0.52, "below_conduction_band_eV": 3.96}, {"charges": "+2/+1", "above_valence_band_eV": 0.64, "below_conduction_band_eV": 3.84}, {"charges": "+1/0", "above_valence_band_eV": 0.75, "below_conduction_band_eV": 3.74}, {"charges": "0/-1", "above_valence_band_eV": 0.75, "below_conduction_band_eV": 3.73}, {"charges": "-1/-2", "above_valence_band_eV": 2.67, "below_conduction_band_eV": 1.81}]}, "structure": {"cell": {"a": 8.124}, "sites": [["Ba", "8c", 0.25, 0.25, 0.25], ["Ti", "4a", 0, 0, 0], ["Sn", "4b", 0.5, 0.5, 0.5], ["O", "24e", 0.2441, 0, 0]], "relaxed_in": "r²SCAN", "starting_structure": "a calculated one from the Alexandria database"}, "ground_state": {"method": "r²SCAN", "program": "our DFT code", "energy_above_hull_meV_per_atom": 0, "magnetic_order": "none"}, "notes_on_the_results": {"notes": ["Charges from +4 to −4 were calculated, in a supercell of 60 atoms whose images lie 9.9 Å apart. There, at one mean-value k-point, away from Γ, VASP relaxed 46 defect structures with PBEsol, and then, with r²SCAN, the best at each charge that the defect held. A relaxation stops, often at its first step in the second functional, once it is predicted to gain under 4 meV more in the first or 8 meV in the second, and that gain is counted. One that runs out of steps may have up to 50 meV left. The size correction (after Kumagai and Oba) uses a static permittivity of 30.", "VASP then ran HSE06 on nine of the defect's structures and on the perfect cell, with the atoms held. Those are the states that were stable in r²SCAN or might become so, with any other spin that lay lowest in PBEsol but that neither of the two could hold, and the hybrid hasn't tested any other charge. The valence-band top is the perfect cell's highest level, moved by r²SCAN's step from its k-point to the true top, and the gap of 4.5 eV is HSE06's by our DFT code. These values leave out spin–orbit coupling, which hardly changes the ground state's gap.", "The study in r²SCAN has these doubts. At a charge of −3, but for the move of the conduction-band bottom to HSE06's, electrons are bound hardly more deeply than in the perfect crystal, if at all, and may lie on the host. So that charge isn't counted. Whether a charge more negative than −2 is stable isn't known, since that turns on an energy that this method can't give. The hybrid ran only on its structures, so a level beside a charge of −3 isn't settled here either.", "As the Fermi level rises through the gap, the defect's charge goes from +3 to +2, then +1, then 0, then −1, then −2. (+3/+2) lies 0.52 eV above the valence-band top and 3.96 eV below the conduction-band bottom. (+2/+1) lies 0.64 eV above the valence-band top and 3.84 eV below the conduction-band bottom. (+1/0) lies 0.75 eV above the valence-band top and 3.74 eV below the conduction-band bottom. (0/−1) lies 0.75 eV above the valence-band top and 3.73 eV below the conduction-band bottom. (−1/−2) lies 2.67 eV above the valence-band top and 1.81 eV below the conduction-band bottom.", "Counting from the valence-band top, the study from r²SCAN's energies, in the same gap, has (+3/+2) at 0.80 eV; (+2/+1) at 1.01 eV; (+1/−1) at 1.45 eV; (−1/−2) at 3.02 eV; (−2/−3) at 4.16 eV. Not all of that study's levels are settled.", "At a charge of −2, with four unpaired electrons and 93% of the atoms' spin on one Fe, it has 6 O at 2.11 to 2.15 Å, where Sn had 6 O at 2.08 Å. At a charge of −1, with five unpaired electrons and 85% of the atoms' spin on one Fe, it has 6 O at 2.07 Å, where Sn had 6 O at 2.08 Å. At a charge of 0, with four unpaired electrons and 89% of the atoms' spin on one Fe, it has 6 O at 1.83 to 2.09 Å, where Sn had 6 O at 2.08 Å. At a charge of +1, with three unpaired electrons and 90% of the atoms' spin on one Fe, it has 6 O at 1.87 to 1.96 Å, where Sn had 6 O at 2.08 Å. At a charge of +2, with four unpaired electrons and 73% of the atoms' spin on one Fe, it has 6 O at 1.88 to 1.92 Å, where Sn had 6 O at 2.08 Å.", "In HSE06 some of the charge is in a band at a charge of +4, so that state is left out.", "At a charge of −3, HSE06 leaves a force of 2.0 eV/Å, net of any in the perfect cell, on an atom of a localised state that misses being stable by 0.06 eV, so that state might gain up to some tenths of an eV by relaxing.", "The charges +2, +1 and 0 are stable by 0.06 eV at most, which is within this method's error, so they may not all be stable. In such a compound of Ti, HSE06's gap may be too wide as well as too narrow, and the levels' depths err with it."]}, "run_times": {"this_property": ["Our DFT code, HSE06 single point (10 atoms, 4×4×4 k-mesh): 8 s on 16 vCPUs (AMD EPYC).", "Our DFT code, r²SCAN single point with band energies (10 atoms, 5×5×5 k-mesh, bands at 4 k-points): 8 s on 4 vCPUs (Intel Xeon).", "Our DFT code, r²SCAN DFPT Γ-point phonons, permittivity and Born charges with their ground state (10 atoms, 4×4×4 k-mesh, further k-points of its own for the field's response): 24 s on 4 vCPUs (AMD EPYC).", "pydefect, finite-size charge corrections, 58 runs: 1 to 4 s each on 4 vCPUs, summing to 2.4 min.", "Its runs, timed or not, include those on the perfect crystal, and the semilocal search for the defect's structures."]}}